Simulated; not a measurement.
{"formula": "UO2Cl2", "space_group": "Pnma", "property": "point defect", "of": {"defect": "Ta on U's site"}, "method": {"name": "HSE06 supercell at one k-point, with the atoms held where r²SCAN left them after a search in PBEsol, and corrected for its size", "program": "VASP 6.6.1, with our DFT code for the band gap and the permittivities, and pydefect 0.10.1 for the correction"}, "notes": ["Charges from +1 to −2 were calculated, in a supercell of 60 atoms whose images lie 10.3 Å apart. There, at one mean-value k-point, away from Γ, VASP relaxed 14 defect structures with PBEsol, and then, with r²SCAN, the best at each charge that the defect held. A relaxation stops, often at its first step in the second functional, once it is predicted to gain under 4 meV more in the first or 8 meV in the second, and that gain is counted. One that runs out of steps may have up to 50 meV left. The size correction (after Kumagai and Oba) uses a static permittivity of 5.3 to 14.3 by axis.", "Where Ta has a partly filled d or f shell, its levels are less sure, since its structures and spins come from semilocal functionals, and a hybrid too can misplace such a shell. Much of the conduction-band bottom lies on U, whose 5f levels r²SCAN misplaces, so the defect's levels are less sure than usual.", "This Ta has no valence electron left to give once the defect's charge is −1, so at +1 the further holes are on the host's atoms. Only the nearest neighbours are listed, so longer bonds may be left out.", "The remaining notes are on the crystal's structure and ground state.", "Where empty 5f levels set the gap, that in r²SCAN can be far narrower than a hybrid functional's, and we haven't tested it against measurement.", "With spin–orbit coupling a gap in r²SCAN is usually too narrow, so it needn't be nearer the real one than the gap without."], "caution": "Some of these results are doubtful; see the notes after them.", "structure": {"cell": {"a": 5.792, "b": 8.471, "c": 8.79}, "sites": [["U", "4c", 0.0665, 0.25, 0.0699], ["O", "4c", 0.2999, 0.25, 0.9449], ["O", "4c", 0.3334, 0.25, 0.2908], ["Cl", "8d", 0.1824, 0.558, 0.1256]], "relaxed_in": "r²SCAN", "starting_structure": "a measured one from the Crystallography Open Database"}, "values": {"host_band_gap_eV": 3.43, "stable_charges": [1, -1], "transition_levels": [{"charges": "+1/-1", "above_valence_band_eV": 2.12, "below_conduction_band_eV": 1.31}]}, "ground_state": {"method": "r²SCAN", "program": "our DFT code", "energy_above_hull_meV_per_atom": 0, "magnetic_order": "none"}, "notes_on_the_results": {"notes": ["VASP then ran HSE06 on three of the defect's structures and on the perfect cell, with the atoms held. Those are the states that were stable in r²SCAN or might become so, with any other spin that lay lowest in PBEsol but that neither of the two could hold, and the hybrid hasn't tested any other charge. The valence-band top is the perfect cell's highest level, moved by r²SCAN's step from its k-point to the true top, and the gap of 3.4 eV is HSE06's by our DFT code. These values leave out spin–orbit coupling, which narrows the ground state's gap by 0.34 eV.", "As the Fermi level rises through the gap, the defect's charge goes from +1 to −1. (+1/−1) lies 2.12 eV above the valence-band top and 1.31 eV below the conduction-band bottom. It takes more than one electron at once (negative U), and there the charge 0 lies 0.28 eV higher.", "Counting from the valence-band top, the study from r²SCAN's energies, in the same gap, has (+1/−1) at 1.78 eV.", "At a charge of −1, it has 3 O at 1.72 to 2.13 Å and 1 Cl at 2.40 Å, where U had 2 O at 1.74 to 1.82 Å, and lies 0.8 Å off the site, and one O atom has moved 0.7 Å towards the defect's site. At a charge of +1, it has 2 O at 1.76 to 1.91 Å and 3 Cl at 2.38 to 2.44 Å, where U had 2 O at 1.74 to 1.82 Å, and lies 0.6 Å off the site, and one O atom has moved 1.3 Å off its site, and one Cl and one O have formed a bond of 1.66 Å.", "At a charge of −1, HSE06 leaves a force of 1.4 eV/Å, net of any in the perfect cell, on an atom, so that state might gain up to some tenths of an eV by relaxing.", "HSE06 often makes so wide a gap too narrow, by a few tenths of an eV or, in the widest, by over 2 eV, so levels may lie further from one edge or both than is given, and one just inside the true gap may be missed."], "on_the_method": {"known_error": "Only two deep acceptors' levels were checked, which were 0.06 and 0.13 eV deeper than measured."}}, "run_times": {"this_property": ["Our DFT code, r²SCAN single point (20 atoms, 24 k-points): 41 s on 4 vCPUs (AMD EPYC).", "Our DFT code, HSE06 single point with band energies (20 atoms, 36 k-points, bands at 3 k-points): 5.5 min on 16 vCPUs (Intel Xeon).", "Our DFT code, r²SCAN single point with band energies (20 atoms, 54 k-points, bands at 4 k-points): 10 s on 4 vCPUs (AMD EPYC).", "Our DFT code, r²SCAN DFPT Γ-point phonons, permittivity and Born charges with their ground state (20 atoms, 54 k-points, 96-point k-mesh for the field's response in a reduced basis): 18 min on 16 vCPUs (Intel Xeon).", "pydefect, finite-size charge corrections, 14 runs: 2 to 3 s each on 4 vCPUs (AMD EPYC), summing to 34 s.", "Its runs, timed or not, include those on the perfect crystal, and the semilocal search for the defect's structures."]}}